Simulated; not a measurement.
{"formula": "Sc6WTe2", "space_group": "P-62m", "property": "relaxed structure and formation energy", "method": {"name": "r²SCAN", "program": "dft", "known_error": "On compounds other than oxides and halides in our tests, it missed measured formation enthalpies by 0.06 eV per atom and volumes by 1.6% on average. Its competing phases and elements may have used any of our builds. Put on one zero, their energies agreed within 0.13 meV per atom in nine of ten, but about one magnetic run in fifty ended in another state."}, "notes": ["A learned potential took the relaxation's first steps, and DFT finished it. No distortion of lower symmetry was looked for, except any that an order of spins or orbitals brings, so the crystal may be unstable against one.", "The values with spin–orbit coupling rest on a further run, with no atom moved. All the others leave it out.", "The hull is built from a list of measured and predicted phases of these elements, in the same method. Most of those were relaxed by a learned potential and then loosely by DFT, which in a few left the potential's cell as it was.", "In our tests the cohesive energies of 22 transition metals missed by 0.4 eV per atom on average, and a compound carries its elements' errors in proportion.", "The states at the Fermi level are averaged over about 0.1 eV.", "A label such as Sc1 counts that element's sites, in the structure's order.", "Our list of phases has no other structure of this formula, so none was compared."], "structure": {"cell": {"a": 7.663, "c": 4.063}, "sites": [["Sc", "3f", 0.3877, 0, 0], ["Sc", "3g", 0.7655, 0, 0.5], ["W", "1a", 0, 0, 0], ["Te", "2d", "1/3", "2/3", 0.5]], "relaxed_in": "r²SCAN", "before_relaxation": {"source": "a calculated one from the Alexandria database", "space_group": "P-62m", "cell": {"a": 7.698, "c": 4.034}, "sites": [["Sc", "3f", 0.3877, 0, 0], ["Sc", "3g", 0.7632, 0, 0.5], ["W", "1a", 0, 0, 0], ["Te", "2d", "1/3", "2/3", 0.5]]}}, "values": {"formation_energy_eV_per_atom": -0.59, "energy_above_hull_meV_per_atom": 30, "cohesive_energy_eV_per_atom": 4.67, "band_gap_eV": 0.0, "states_at_fermi_level_per_eV_per_atom": 0.83, "unenhanced_sommerfeld_coefficient_mJ_per_K2_per_mol_of_atoms": 1.96, "density_g_per_cm3": 5.7, "volume_Å3_per_atom": 22.96, "magnetic_order": "none", "formation_energy_with_spin_orbit_eV_per_atom": -0.581, "band_gap_with_spin_orbit_eV": 0.0, "states_at_fermi_level_with_spin_orbit_per_eV_per_atom": 0.81, "dimensions_of_bonding": 3, "is_polar": false, "nearest_neighbours_Å": {"Sc–W": 2.71, "Sc–Te": 3.01}, "neighbours": {"Sc1": "1 W at 2.97 Å, 4 Te at 3.12 Å and 6 Sc (4 at 3.29 and 2 at 3.54 Å)", "Sc2": "2 W at 2.71 Å (97° apart), 2 Te at 3.01 Å and 8 Sc (2 at 3.11, 4 at 3.29 and 2 at 3.54 Å)", "W": "9 Sc (6 at 2.71 and 3 at 2.97 Å) [tricapped trigonal prism]", "Te": "9 Sc (3 at 3.01 and 6 at 3.12 Å)"}, "lowest_mixture_of_other_formulas": [{"formula": "Sc8Te3", "space_group": "C2/m", "share_of_atoms": 0.815, "formation_energy_eV_per_atom": -0.761, "structure_is_from": "the Materials Project"}, {"formula": "W", "share_of_atoms": 0.111}, {"formula": "Sc", "share_of_atoms": 0.074}], "energy_above_that_mixture_meV_per_atom": 30}, "notes_on_the_results": {"notes": ["Through its 4 Te, Sc1 shares edges with 8 Sc, and corners with 16 Sc (Sc–Te–Sc 65 to 139°). Through its 2 Te, Sc2 shares edges with 2 Sc, and corners with 12 Sc (Sc–Te–Sc 65 to 139°). That count leaves out W.", "The formation energy is relative to hcp Sc (ferromagnetic in r²SCAN, unlike the real metal; the moments lower that metal by about 40 meV per Sc atom), bcc W and trigonal Te.", "No lower state came from starting with parallel or opposed spins."]}, "run_times": {"relaxation_and_ground_state": ["The learned potential PET-MAD, first guess at the structure, which DFT may not use (9 atoms): 10 s on 4 vCPUs (AMD EPYC).", "r²SCAN single point, 14 runs (9 atoms): from 11 s (250 k-points, light settings) to 47 s (225 k-points, spin-polarised, light settings) on 4 vCPUs (AMD EPYC), summing to 5.5 min.", "r²SCAN single point, 6 runs (spin-polarised, light settings): from 18 s (18 atoms, 5×5×5 k-mesh) to 50 s (18 atoms, 180 k-points) on 16 vCPUs (AMD EPYC), summing to 2.9 min.", "r²SCAN relaxation (9 atoms, 225 k-points, 5 steps): 26 s on 4 vCPUs (AMD EPYC).", "r²SCAN single point with band energies (9 atoms, 250 k-points, bands at 120 k-points): 14 s on 16 vCPUs (AMD EPYC).", "r²SCAN single point with density of states (9 atoms, 112 k-points, 896-point k-mesh for the density of states): 23 s on 4 vCPUs (AMD EPYC).", "r²SCAN+SOC single point with density of states (9 atoms, 112 k-points, 896-point k-mesh for the density of states): 25 s on 16 vCPUs (AMD EPYC).", "Together these used 83 vCPU-minutes."]}}